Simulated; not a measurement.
{"formula": "ZnGeN2", "space_group": "Pna2_1", "property": "surface energy and band edges", "of": {"face": "(1 1 0)", "terminations": ["Zn, with N at 0.12 Å beneath it as cut", "ZnN, with ZnN at 0.35 Å beneath it as cut"]}, "method": {"name": "r²SCAN on a slab", "program": "dft"}, "notes": ["The cut breaks 9.2 Zn–N (2.03 to 2.04 Å) and 4.6 Ge–N (1.86 to 1.87 Å) bonds per nm², for the two new faces together.", "The slab's two sides differ, so its energy and stress are their means, and any pair of numbers is in the order of the terminations.", "The slab is bare and stoichiometric. A learned potential (PET-OMat) chose its cut.", "The remaining notes are on the crystal's structure and ground state.", "The gap in r²SCAN is typically 20 to 30% too narrow, by our tests."], "caution": "Some of these results are doubtful; see the notes after them.", "structure": {"cell": {"a": 5.447, "b": 6.425, "c": 5.187}, "sites": [["Zn", "4a", 0.0837, 0.1245, 0], ["Ge", "4a", 0.0766, 0.6254, 0.0009], ["N", "4a", 0.0661, 0.61, 0.3596], ["N", "4a", 0.0979, 0.1403, 0.393]], "relaxed_in": "r²SCAN", "starting_structure": "a measured one from the Crystallography Open Database", "slab": {"atoms": 80, "thickness_A": 20.8, "surface_cell": {"a": 5.19, "b": 8.42, "gamma": 90.0}}}, "values": {"mean_surface_energy_J_per_m2": null, "ionisation_energy_eV": null, "electron_affinity_eV": null}, "ground_state": {"method": "r²SCAN", "program": "dft", "energy_above_hull_meV_per_atom": 0, "magnetic_order": "none"}, "notes_on_the_results": {"notes": ["As cut, the slab has an electric field inside, from a polar cut or from charge that passes between its sides, and it wasn't relaxed. Another termination of this face needn't have one. Such a field tilts a slab's levels, and makes its energy depend on its thickness. So its figures are unreliable, and none is given as a value."], "on_the_method": {"known_error": "None applies, since it gives no value."}}, "run_times": {"this_property": ["The learned potential PET-OMat, first guess at the structure, which DFT may not use (16 atoms): 12 s on 4 vCPUs (AMD EPYC).", "The learned potential PET-OMat, screening and relaxations of candidate slabs, 3 runs (at most 128 atoms): from 59 s (1 face) to 5.7 min (13 faces) on 16 vCPUs, summing to 10 min.", "r²SCAN relaxation in a fixed cell, 6 runs (cell with vacuum): from 31 s (32 atoms, 12 k-points, 4 steps) to 4.8 min (80 atoms, 15 k-points, 4 steps) on 16 vCPUs (AMD EPYC), summing to 13 min.", "r²SCAN single point, 9 runs: from 6 s (16 atoms, 4×4×4 k-mesh) to 46 s (48 atoms, 8 k-points, cell with vacuum) on 4 vCPUs (AMD EPYC), summing to 2.9 min.", "r²SCAN single point, 7 runs: from 22 s (48 atoms, 16 k-points, cell with vacuum) to 30 min (80 atoms, 77 k-points, cell with vacuum) on 16 vCPUs (AMD EPYC), summing to 40 min.", "r²SCAN single point with band energies, 3 runs (cell with vacuum): from 80 s (48 atoms, 16 k-points, bands at 29 k-points) to 10 min (80 atoms, 24 k-points, bands at 22 k-points) on 16 vCPUs (AMD EPYC), summing to 15 min.", "r²SCAN single point with band energies (16 atoms, 54 k-points, bands at 1 k-point): 5 s on 4 vCPUs (AMD EPYC).", "HSE06 single point, 4 runs: from 38 s (16 atoms, 54 k-points) to 23 min (48 atoms, 8 k-points, cell with vacuum) on 16 vCPUs, summing to 30 min.", "Together these used 29 vCPU-hours.", "These runs were for 4 cuts of its faces together."]}}